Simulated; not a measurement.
{"formula": "IrSb3", "space_group": "Im-3", "property": "Mössbauer parameters", "of": {"nucleus": "121Sb"}, "method": {"name": "r²SCAN", "program": "dft", "known_error": "In our tests its isomer shifts missed 16 measured ones by 0.5 mm/s on average, and its quadrupole couplings missed 83 measured ones of various elements, three of them Sb's, by 10% in the median."}, "notes": ["The parameters are for atoms at rest. Velocities are for the γ ray of 37.13 keV. The coupling is eQVzz, for the ground level's tabulated quadrupole moment Q of −543 mb (Stone, IAEA, INDC(NDS)-0833, 2021).", "The isomer shift is against InSb, from the density at the nucleus by a straight line that is fitted to the measured shifts of 16 sites. In our tests that line put InSb itself at +0.47 mm/s, and not at zero. How well it ranks similar crystals hasn't been tested.", "Spin–orbit coupling is left out, which can move the gradients at and beside Ir and Sb. In our tests it moved some heavy elements' by next to nothing, and Bi's in Bi₂Se₃ by over half.", "The remaining notes are on the crystal's structure and ground state.", "The ground state's two gaps alone don't show whether spin–orbit coupling has inverted the bands."], "caution": "The crystal's structure or ground state is in some doubt; see the notes after the results.", "values": {"sites": {"Sb": {"isomer_shift_mm_per_s": -0.05, "quadrupole_coupling_mm_per_s": 7.38, "Vzz_1e21_V_per_m2": -16.8, "asymmetry": 0.72, "Vzz_axis": "along ⟨100⟩"}}}, "structure": {"cell": {"a": 9.327}, "sites": [["Ir", "8c", 0.25, 0.25, 0.25], ["Sb", "24g", 0, 0.1534, 0.3397]], "relaxed_in": "r²SCAN", "starting_structure": "a measured one from the Crystallography Open Database"}, "ground_state": {"method": "r²SCAN", "program": "dft", "energy_above_hull_meV_per_atom": 0, "magnetic_order": "none"}, "notes_on_the_results": {"notes": ["By Löwdin's projections, Sb's valence shell holds 1.68 s and 3.28 p electrons, of which the p orbital along the axis of Vzz holds 1.19 electrons, and the two across it 1.04 each on average. These counts move charge from anions to cations, so they compare only between sites with like neighbours, and to about 0.03 electron. In our tests an imbalance of under 0.2 electron followed the gradient poorly. In a few test crystals an s electron was worth about −19 mm/s of shift, and a p electron +1.", "The remaining notes are on the crystal's structure and ground state.", "In r²SCAN, a gap as narrow as this crystal's is often half the real one, or less."]}, "run_times": {"this_property": ["r²SCAN single point with electric field gradients (16 atoms, 5×5×5 k-mesh): 16 s on 4 vCPUs (Intel Xeon).", "r²SCAN single point (16 atoms, 5×5×5 k-mesh): 24 s on 4 vCPUs (AMD EPYC).", "Together these used 2.7 vCPU-minutes."]}}